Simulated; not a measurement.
{"formula": "Cm2SnI2", "space_group": "P-3m1", "property": "band gap", "method": {"name": "HSE06, without phonons or spin–orbit coupling, but for the values that name the coupling", "program": "dft", "known_error": "We have no test on such magnets, and in our tests on four magnetic dioxides of actinides HSE06 missed the measured gap by 0.3 eV on average."}, "notes": ["Whether the gap is direct is judged in the zone of the magnetic cell, which is twice as large as the crystal's primitive cell and folds its bands.", "That is with the moments along c, and is only an estimate, since a magnet's band edges may be other states in the two methods.", "The remaining notes are on the crystal's structure and ground state.", "Nearly all the compounds of Cm from which the hull is built are copies of like elements' compounds, so a missing competing phase is likelier than usual.", "r²SCAN+rVV10 can choose the wrong magnetic order, or give one to a crystal that really has none."], "structure": {"cell": {"a": 4.455, "c": 10.741}, "sites": [["Cm", "2d", "1/3", "2/3", 0.1606], ["Sn", "1a", 0, 0, 0], ["I", "2d", "1/3", "2/3", 0.6582]], "relaxed_in": "r²SCAN+rVV10", "starting_structure": "a guess, made by putting other elements into another crystal's structure, with its cell estimated from like compounds, by learned potentials and a fit to DFT's volumes"}, "values": {"band_gap_eV": 0.31, "gap_type": "direct", "least_direct_gap_eV": 0.31, "band_gap_with_spin_orbit_eV": 0.26}, "ground_state": {"method": "r²SCAN+rVV10", "program": "dft", "energy_above_hull_meV_per_atom": 5, "band_gap_eV": 0.22, "band_gap_with_spin_orbit_eV": 0.17, "magnetic_order": "antiferromagnetic"}, "notes_on_the_results": {"notes": ["The gap with spin–orbit coupling is HSE06's, less the 0.05 eV that the coupling takes from the gap in r²SCAN+rVV10 on this structure.", "The coupling changes the ground state's gap by at most a third, and on average narrows its direct gaps by under a third of the least one, so the bands are taken not to be inverted by it."]}, "run_times": {"this_property": ["HSE06 single point with band energies, 4 runs (10 atoms, 30 k-points, spin-polarised): from 4.6 min (bands at 4 k-points) to 9.7 min (bands at 8 k-points) on 16 vCPUs (Intel Xeon), summing to 28 min.", "PBEsol+U single point, 2 runs (10 atoms, 8 k-points, spin-polarised): 17 to 23 s each on 4 vCPUs (Intel Xeon).", "PBEsol+U search for the lowest filling of the orbitals (10 atoms, 8 k-points, spin-polarised, light settings): 34 s on 4 vCPUs (Intel Xeon).", "Together these used 7.5 vCPU-hours."]}}